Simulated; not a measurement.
{"formula": "Rb2SiTeSeS", "space_group": "C2/m", "property": "refractive index and optical absorption", "method": {"name": "r²SCAN+rVV10 by independent particles, moved to HSE06's gap, without excitons, local fields, phonons or spin–orbit coupling", "program": "dft", "known_error": "In our tests on 54 crystals with direct gaps over 1.2 eV, it missed the refractive index measured below the gap by 3% on average, while Abbe numbers were about a quarter too high, and absorption near the edge was often only half the measured."}, "notes": ["If p, d or f levels of Te form a band edge, spin–orbit coupling mixes them, which can brighten a weak or forbidden transition, though not one that parity forbids, and can shrink the spread between polarisations.", "The onsets share the error of HSE06's gap. In our tests on 150 semiconductors to which it gave 1 to 4 eV, HSE06 missed the measured gap by 0.3 eV on average, and was up to about 1 eV too narrow in ionic ones.", "Coordinates of k are in the reciprocal axes of the conventional cell.", "The remaining notes are on the crystal's structure and ground state.", "The gap in r²SCAN+rVV10 is typically 20 to 30% too narrow, by our tests.", "With spin–orbit coupling a gap in r²SCAN+rVV10 is usually too narrow, so it needn't be nearer the real one than the gap without."], "caution": "Some of these results are doubtful; see the notes after them.", "values": {"refractive_index_at_long_wavelengths": 2.01, "electronic_permittivity": 4.04, "refractive_index_at_589_nm": 2.1, "refractive_index_at_589_nm_by_polarisation": {"along b": 1.96, "perpendicular to the ab plane": 2.11, "along a": 2.22}, "birefringence_at_long_wavelengths": 0.201, "birefringence_at_589_nm": 0.256, "abbe_number": 16, "onset_of_direct_absorption_at_1_per_μm_eV": 3.43, "onset_above_band_gap_eV": 0.42, "onset_of_direct_absorption_at_10_per_μm_eV": 3.94, "direct_absorption_at_589_nm_per_μm": 0, "efficiency_of_an_ideal_solar_cell_0.5_μm_thick_by_direct_absorption_percent": 1.7}, "structure": {"cell": {"a": 14.459, "b": 7.171, "c": 10.12, "beta": 126.98}, "sites": [["Rb", "4i", 0.0882, 0, 0.3449], ["Rb", "4i", 0.3193, 0, 0.2064], ["Si", "4i", 0.3913, 0, 0.8277], ["Te", "4i", 0.2001, 0, 0.771], ["Se", "4i", 0.3878, 0, 0.6058], ["S", "4g", 0, 0.2741, 0]], "relaxed_in": "r²SCAN+rVV10", "starting_structure": "a calculated one from the Open Quantum Materials Database"}, "ground_state": {"method": "r²SCAN+rVV10", "program": "dft", "energy_above_hull_meV_per_atom": 12, "magnetic_order": "none"}, "notes_on_the_results": {"notes": ["Every transition is moved up by 0.57 eV, which makes the least direct gap 3.02 eV, as in HSE06. That is also its band gap.", "The transition across r²SCAN+rVV10's least direct gap, at the zone-boundary point k = (1, 0, −0.5), is weak: its Kane energy 2|p|²/m is 0.02 eV, as a mean over polarisations. The first transition at that point whose mean Kane energy is 1 eV or more lies 0.85 eV higher.", "Direct absorption that is under 1 per μm, but can still matter in a thick piece, begins at the least direct gap of 3.02 eV.", "Some polarisation reaches 1 per μm at 3.27 eV, and at 3.67 eV all of them do, a spread of 0.40 eV. The first polarisation lies along a and the last along b, 90° apart. In between, the strongest absorption falls back to 1.6 per μm, at 3.57 eV.", "Up to 10 eV, the mean ε₂, smoothed by 0.1 eV, has peaks of 5.7 at 6.7 eV and 8.3 at 7.7 eV.", "Sunlight (AM1.5G) offers 1.8 mA/cm² above the band gap of 3.02 eV, of which a film 500 nm thick on a mirror, with no reflection at its front, absorbs 0.7. With only the radiative loss of a perfect absorber with that gap, a film's efficiency would be 1.7%.", "Spin–orbit coupling, which is left out, narrows the least direct gap by 0.13 eV, and may move the onsets by as much."]}, "run_times": {"this_property": ["HSE06 single point with band energies (12 atoms, 30 k-points, bands at 5 k-points): 47 s on 16 vCPUs (Intel Xeon).", "r²SCAN+rVV10 single point with independent-particle optics (12 atoms, 45 k-points, 132 bands, k·p interpolation between the k-points): 77 s on 4 vCPUs (Intel Xeon).", "r²SCAN+rVV10 single point with independent-particle optics (12 atoms, 45 k-points, 1 k-point for the optics, 25 empty bands): 48 s on 4 vCPUs (Intel Xeon).", "Together these used 21 vCPU-minutes."]}}